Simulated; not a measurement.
{"formula": "NiAl2Se4", "space_group": "R-3m", "property": "one free layer's structure and bands, and the energy to peel it off the crystal", "method": {"name": "r²SCAN+rVV10, with HSE06 for the gap that is marked so", "program": "dft", "known_error": "Layers with moments or a Hubbard U are all but untested against measurement, and in our tests of r²SCAN+rVV10 on others its exfoliation energies lay within the wide scatter of measurements for three crystals and 35% under the one measurement for a fourth, the gaps of 11 monolayers were on average a fifth narrower than tunnelling spectra give on a substrate (which itself narrows them), and the ionisation energies of three dichalcogenides were within 0.15 eV of the usual values on a substrate, so that with the narrow gaps their affinities came out 0.4 to 0.6 eV too large, while wide-gap BN's ionisation energy was 1.5 eV too small. Those tests were all without HSE06."}, "notes": ["The gap is called direct or indirect in the zone of the layer's magnetic cell.", "X lies along the layer's a, and Y along its b.", "The layer's values leave out spin–orbit coupling.", "The free layer keeps the order of spins that it has within the crystal, and no other was tried.", "The crystal's spins or orbitals distort it. The bulk structure given here averages that out, but the layer keeps it, and its strain and contacts are counted from the distorted crystal.", "The shortest contact between the crystal's layers is Se–Se.", "The layer was relaxed with about 14 Å of vacuum between its images, keeping its symmetry, and wasn't tested for distortions or unstable vibrations. Its cell is converged to about 0.3% by its stress, with any steps made between relaxations in fixed cells.", "The space group and the ground state are the bulk crystal's, as are the sizes of the errors in the later notes, though their warnings about the method hold for the layer too.", "The remaining notes are on the crystal's structure and ground state.", "Without a U, the gap in r²SCAN+rVV10 of a compound with moments on an open d shell can be several times too narrow.", "r²SCAN+rVV10 can choose the wrong magnetic order, or give one to a crystal that really has none."], "caution": "Some of these results are doubtful; see the notes after them.", "structure": {"free_layer": {"layer_group_in_its_standard_setting": "p2/b11", "cell": {"a": 6.532, "b": 7.571, "gamma": 90.0}, "columns": ["element", "x", "y", "height_Å", "moment_within_its_sphere_μB"], "atoms": [["Ni", 0.25, 0.3704, 0.0, -1.35], ["Ni", 0.25, 0.8704, 0.0, 1.35], ["Ni", 0.75, 0.1296, 0.0, -1.35], ["Ni", 0.75, 0.6296, 0.0, 1.35], ["Al", 0.0805, 0.1254, -3.582, 0.0], ["Al", 0.0805, 0.6254, -3.582, 0.0], ["Al", 0.5805, 0.3746, -3.582, 0.0], ["Al", 0.5805, 0.8746, -3.582, 0.0], ["Al", 0.4195, 0.1254, 3.582, 0.0], ["Al", 0.4195, 0.6254, 3.582, 0.0], ["Al", 0.9195, 0.3746, 3.582, 0.0], ["Al", 0.9195, 0.8746, 3.582, 0.0], ["Se", 0.2467, 0.3753, -4.683, 0.01], ["Se", 0.2467, 0.8753, -4.683, -0.01], ["Se", 0.7467, 0.1247, -4.683, 0.01], ["Se", 0.7467, 0.6247, -4.683, -0.01], ["Se", 0.0839, 0.1221, -1.268, -0.04], ["Se", 0.0839, 0.6221, -1.268, 0.04], ["Se", 0.5839, 0.3779, -1.268, -0.04], ["Se", 0.5839, 0.8779, -1.268, 0.04], ["Se", 0.4161, 0.1221, 1.268, -0.04], ["Se", 0.4161, 0.6221, 1.268, 0.04], ["Se", 0.9161, 0.3779, 1.268, -0.04], ["Se", 0.9161, 0.8779, 1.268, 0.04], ["Se", 0.2533, 0.3753, 4.683, 0.01], ["Se", 0.2533, 0.8753, 4.683, -0.01], ["Se", 0.7533, 0.1247, 4.683, 0.01], ["Se", 0.7533, 0.6247, 4.683, -0.01]], "relaxed_in": "r²SCAN+rVV10"}, "bulk_crystal": {"cell": {"a": 3.778, "c": 38.196}, "sites": [["Ni", "3a", 0, 0, 0], ["Al", "6c", 0, 0, 0.2395], ["Se", "6c", 0, 0, 0.1226], ["Se", "6c", 0, 0, 0.3001]], "relaxed_in": "r²SCAN+rVV10", "starting_structure": "a calculated one from the Alexandria database"}}, "values": {"exfoliation_energy_meV_per_Å2": 15.4, "exfoliation_energy_meV_per_atom": 27, "layer_band_gap_eV": 1.25, "layer_gap_is_direct": null, "layer_least_direct_gap_eV": 1.33, "layer_least_direct_gap_at": "Γ", "layer_band_gap_hse06_eV": 2.22, "layer_ionisation_energy_eV": 4.79, "layer_electron_affinity_eV": 3.54, "layer_magnetic_order": "antiferromagnetic", "layer_thickness_between_outermost_nuclei_Å": 9.37, "layer_strain_when_freed_percent": 0.0, "layer_spacing_in_the_crystal_Å": 12.73, "shortest_contact_between_layers_Å": 4.01}, "ground_state": {"method": "r²SCAN+rVV10", "program": "dft", "energy_above_hull_meV_per_atom": 9, "magnetic_order": "antiferromagnetic"}, "notes_on_the_results": {"notes": ["The layer's gap comes out indirect, with its valence top at a point 0.9 of the way from Γ to X and its conduction bottom at Y, but by under 0.1 eV, too little for the method to settle.", "In HSE06, by the DFT code, at the same positions and without spin–orbit coupling, the layer's gap is 2.22 eV. The crystal's gap in HSE06 is 2.09 eV.", "The cell given is the layer's magnetic one, with 2 times the area of its chemical cell.", "The remaining notes are on the crystal's structure and ground state.", "A non-collinear magnetic order, of which none was calculated, is likely to be lower.", "In its magnetic order, a distortion strains the crystal by up to 0.3% and shifts atoms by up to 0.03 Å, which is averaged out in the structure that is given."]}, "run_times": {"this_property": ["r²SCAN+rVV10 single point, 9 runs (28 atoms, spin-polarised): from 19 s (12 k-points, cell with vacuum) to 42 s (36 k-points) on 16 vCPUs (AMD EPYC), summing to 4.8 min.", "r²SCAN+rVV10 relaxation in a fixed cell, 3 runs (28 atoms, 12 k-points, spin-polarised, cell with vacuum): from 23 s (2 steps) to 32 s (4 steps) on 16 vCPUs (AMD EPYC), summing to 84 s.", "r²SCAN+rVV10 single point with band energies, 6 runs (28 atoms, 12 k-points, spin-polarised, cell with vacuum): from 56 s (bands at 20 k-points) to 2.3 min (bands at 79 k-points) on 16 vCPUs (AMD EPYC), summing to 7.8 min.", "HSE06 single point with band energies, 2 runs (28 atoms, spin-polarised): 1.7 min (12 k-points, bands at 4 k-points) and 2.5 min (9 k-points, bands at 5 k-points, cell with vacuum) on 32 vCPUs (AMD EPYC).", "Together these used 6.0 vCPU-hours."]}}